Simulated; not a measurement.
{"material": "amorphous SiO₂/largely crystalline HfO₂ with an oxide layer of 75% Ga and 25% Eu", "family": "dipole layers between amorphous silica and largely crystalline hafnia", "design": {"dopant": "Eu", "codopant": "Ga", "share": 75}, "added_cations_1e14_per_cm2": {"Eu": 1.81, "Ga": 5.44}, "method": "Learned potentials made this structure. NEP89 quenched the two films, and PET-MAD relaxed them, and then, with every mass set to 25 u, melted the middle of the stack at 5000 K, held it at 3200 K for 4.5 ps, cooled it to 1400 K in 9 ps and then to 100 K, and relaxed it. r²SCAN in VASP at 420 eV (PAW, Γ point, dipole correction) then relaxed it for up to 12 steps, towards 0.12 eV/Å. Atoms tagged 0 stayed where the potentials put them, and those tagged 2 moved as one body. A threshold shift is the vacuum step of a blank, which is the same stack with a layer of HfO₂, less this stack's. The learned potential is poor for open 4f shells, so it melted Y in place of Eu, and only the DFT relaxation tells the two apart. There Eu is trivalent, with its 4f electrons held in the core, so their levels are left out of the gap. Our DFT code has no PAW file of Eu, Gd or Yb with 4f in the core, so VASP calculated these cells. The undoped ones are our DFT code's.", "check_against_measurements": "This method missed its check: for six elements, differences between mean shifts were 0.32 V off, where 0.25 was allowed and predicting no change gives 0.44. That supports a large change's direction, and not its size. The other quantities are unchecked. No measured shift was compared for Eu. No measured shift was compared for Ga.", "limits": "There is no silicon channel, gate metal or fixed charge, and the layer was put at the interface by hand. The potentials have no explicit long-range electrostatics. PET-MAD's energies favour large dipoles more than r²SCAN's do, so it probably exaggerates differences between layers. The slab's free faces can set its gap. The melt's height is fixed by an assumed volume for each oxide, which the added thickness mostly repeats.", "note": "This is one small glass. Its step scatters from glass to glass by 0.6 to 1.2 V, depending on the layer, so only the mean of many is a prediction. A state's shares are of its weight inside VASP's PAW spheres, and another division would give other shares.", "zero_of_the_shifts": "The blank only adds HfO₂ to HfO₂, which should shift nothing, yet its vacuum step lies 0.26 ± 0.05 V from that of the stack with no layer, for an unknown cause. So the zero of these shifts is unsure by about that much, and those from the blank were mostly more negative than the measured ones. This layer's mean shift is negative from the blank and positive from the stack with no layer, so the calculation doesn't show which way it moves a threshold.", "threshold_shift_of_all_cells_V": {"mean": -0.096, "standard_error": 0.076, "cells": 128, "mean_from_the_stack_with_no_layer": 0.169}, "r2SCAN": {"vacuum_step_hafnia_less_silica_eV": -0.801, "slab_gap_eV": 4.44, "highest_filled_state_shares": {"O": 0.95, "Si": 0.0, "Hf": 0.04, "Eu": 0.0, "Ga": 0.0}, "lowest_empty_state_shares": {"O": 0.27, "Si": 0.02, "Hf": 0.52, "Eu": 0.02, "Ga": 0.16}, "threshold_shift_V": 0.253, "largest_force_left_eV_per_angstrom": 0.323, "dopants": {"Eu": {"effective_coordination_number": 6.01, "oxygen_bond_angstrom": 2.348, "share_of_its_oxygens_on_Si": 0.47, "share_of_its_oxygens_on_Hf": 0.47}, "Ga": {"effective_coordination_number": 4.36, "oxygen_bond_angstrom": 1.89, "share_of_its_oxygens_on_Si": 0.52, "share_of_its_oxygens_on_Hf": 0.38}}, "Si_O_Si_bridges": 42, "oxygens_on_one_Si": 12, "O_O_bonds": 0}, "structure_from_the_learned_potentials": {"cell_angstrom": [10.5, 10.5, 28.0], "elements": "O O Si Si O O O O O Si O O O Si Si Si O O Si O Si O O Si O Si O Si O O O O O O O Si Si O Si O Si Si Si O O O Si Si O Si O O O O Si O O Si O O O O O O Si O O O O O Si O Hf O O O O Hf Hf Hf O O O O O Hf O Hf O Hf O O O O Hf Hf O O Hf O O O Hf Hf Hf O O O O Hf O O Hf O O Hf Hf O O O O O O O O Hf O Hf O O O O Hf O O O Hf Hf O Hf O O Hf O O O Eu O O O Ga O O Ga Ga Ga Eu O O O Ga O O Ga", "tags": "01011100010100111110101100111011011000000010000101000001101110110101001122121222111121212111222212121112122211222112112212211112111212212221121211111111111111111111", "positions_angstrom": [[4.548, 9.423, 6.053], [9.904, 3.592, 9.027], [1.286, 8.733, 8.663], [0.43, 2.448, 9.599], [4.332, 5.064, 15.108], [3.56, 0.35, 9.845], [8.358, 1.677, 8.224], [8.595, 7.397, 7.517], [8.01, 4.345, 7.329], [4.495, 5.928, 9.998], [7.079, 8.586, 5.564], [10.082, 1.619, 10.69], [4.397, 6.359, 8.44], [4.321, 5.8, 6.944], [6.675, 8.984, 13.479], [4.245, 7.829, 12.268], [8.979, 8.663, 9.861], [3.69, 9.257, 11.822], [9.528, 5.837, 11.441], [0.946, 1.65, 8.206], [9.36, 7.327, 8.964], [2.76, 8.645, 7.975], [6.003, 1.26, 9.507], [5.02, 3.828, 14.307], [8.089, 6.135, 5.338], [7.242, 4.876, 5.984], [5.379, 8.015, 13.413], [4.36, 1.67, 9.518], [4.872, 7.19, 10.909], [6.336, 0.711, 5.082], [2.002, 0.659, 11.989], [3.086, 5.305, 10.49], [6.229, 2.314, 7.121], [5.68, 4.82, 10.202], [4.024, 2.542, 14.362], [0.662, 1.818, 6.595], [0.393, 9.435, 5.988], [3.767, 2.085, 8.056], [6.037, 2.273, 5.524], [2.039, 2.406, 6.019], [8.977, 3.139, 7.793], [6.831, 1.205, 8.122], [2.664, 10.137, 10.979], [0.237, 0.528, 5.689], [6.647, 10.227, 7.501], [4.456, 2.57, 5.383], [3.451, 2.866, 6.638], [8.976, 8.665, 11.498], [1.895, 8.942, 5.546], [1.91, 4.532, 11.268], [9.952, 2.892, 6.51], [6.951, 3.549, 5.012], [3.434, 4.455, 6.92], [9.718, 8.455, 5.395], [8.378, 7.651, 5.93], [4.402, 2.684, 10.776], [1.664, 3.161, 10.397], [3.227, 8.516, 6.401], [9.516, 10.052, 12.104], [0.537, 5.34, 11.237], [0.673, 1.989, 13.808], [3.613, 6.975, 6.074], [5.076, 4.377, 12.75], [8.719, 4.936, 12.472], [6.135, 9.835, 6.003], [8.901, 6.093, 9.931], [0.512, 7.299, 8.839], [9.66, 7.345, 12.095], [0.296, 9.447, 7.601], [5.799, 5.492, 6.378], [5.558, 3.695, 11.367], [1.498, 9.349, 10.136], [1.318, 0.078, 21.458], [5.152, 8.833, 20.979], [8.948, 3.432, 18.626], [10.449, 0.082, 22.931], [1.062, 7.138, 19.271], [9.154, 1.828, 22.559], [1.317, 7.079, 21.457], [9.154, 8.827, 22.561], [6.6, 3.582, 14.763], [10.297, 10.251, 14.805], [3.848, 6.799, 18.486], [8.676, 1.813, 13.389], [5.198, 7.082, 22.937], [0.014, 5.311, 15.646], [8.009, 0.078, 22.987], [5.249, 5.286, 18.849], [2.429, 1.828, 21.175], [10.06, 5.315, 18.898], [3.037, 6.973, 12.85], [8.742, 1.575, 16.572], [10.45, 7.081, 22.932], [8.009, 3.579, 22.986], [3.902, 8.827, 22.562], [6.566, 7.079, 21.463], [6.392, 1.93, 17.356], [10.402, 5.334, 20.974], [2.344, 0.057, 17.797], [7.677, 1.829, 21.175], [3.443, 8.915, 17.264], [8.825, 9.058, 17.107], [7.77, 3.541, 16.761], [1.317, 3.579, 21.458], [4.917, 8.773, 18.781], [8.009, 7.078, 22.988], [5.198, 0.08, 22.936], [7.678, 5.33, 21.174], [1.637, 3.809, 15.575], [4.972, 1.918, 18.813], [7.68, 8.828, 21.175], [5.198, 3.58, 22.938], [3.901, 5.328, 22.564], [1.026, 0.054, 19.364], [0.967, 8.91, 17.358], [3.902, 1.827, 22.564], [7.471, 0.127, 17.604], [9.03, 7.082, 18.893], [10.403, 8.833, 20.975], [5.151, 5.333, 20.98], [8.955, 0.155, 19.021], [10.449, 3.58, 22.93], [2.757, 3.579, 22.986], [6.273, 7.111, 19.27], [6.465, 5.124, 17.242], [10.117, 1.817, 18.887], [6.198, 3.538, 19.431], [6.567, 0.078, 21.464], [6.294, 0.142, 19.291], [3.808, 0.06, 19.166], [1.034, 5.309, 17.498], [2.757, 0.078, 22.986], [2.175, 7.26, 17.436], [10.402, 1.833, 20.973], [2.431, 8.829, 21.171], [9.16, 3.795, 15.107], [9.154, 5.328, 22.56], [6.566, 3.579, 21.463], [5.151, 1.834, 20.979], [2.155, 3.342, 17.496], [9.02, 5.276, 17.072], [2.756, 7.078, 22.985], [10.102, 8.83, 18.837], [2.429, 5.329, 21.173], [6.393, 0.056, 13.428], [9.699, 7.049, 15.367], [7.593, 7.137, 17.125], [1.878, 6.541, 15.509], [6.235, 9.004, 17.307], [7.587, 8.508, 14.728], [0.255, 0.942, 12.291], [7.405, 8.788, 11.958], [6.92, 2.935, 11.775], [9.712, 1.479, 14.946], [9.371, 8.829, 15.249], [8.037, 3.552, 13.428], [7.535, 0.822, 11.833], [3.443, 1.73, 17.322], [0.924, 1.686, 17.362], [1.009, 3.5, 19.29], [2.254, 2.831, 14.074], [3.812, 3.853, 18.544], [2.229, 4.339, 12.901], [2.965, 5.836, 14.199]]}, "structure_after_r2SCAN": {"cell_angstrom": [10.5, 10.5, 28.0], "elements": "O O Si Si O O O O O Si O O O Si Si Si O O Si O Si O O Si O Si O Si O O O O O O O Si Si O Si O Si Si Si O O O Si Si O Si O O O O Si O O Si O O O O O O Si O O O O O Si O Hf O O O O Hf Hf Hf O O O O O Hf O Hf O Hf O O O O Hf Hf O O Hf O O O Hf Hf Hf O O O O Hf O O Hf O O Hf Hf O O O O O O O O Hf O Hf O O O O Hf O O O Hf Hf O Hf O O Hf O O O Eu O O O Ga O O Ga Ga Ga Eu O O O Ga O O Ga", "tags": "01011100010100111110101100111011011000000010000101000001101110110101001122121222111121212111222212121112122211222112112212211112111212212221121211111111111111111111", "positions_angstrom": [[4.548, 9.423, 6.053], [9.891, 3.568, 9.042], [1.286, 8.733, 8.663], [0.396, 2.391, 9.604], [4.178, 5.157, 14.923], [3.487, 0.419, 9.92], [8.358, 1.677, 8.224], [8.595, 7.397, 7.517], [8.01, 4.345, 7.329], [4.506, 5.934, 9.97], [7.079, 8.586, 5.564], [10.027, 1.569, 10.681], [4.397, 6.359, 8.44], [4.321, 5.8, 6.944], [6.515, 9.007, 13.232], [4.09, 7.797, 12.236], [8.967, 8.644, 9.819], [3.565, 9.238, 11.813], [9.61, 5.837, 11.425], [0.946, 1.65, 8.206], [9.36, 7.303, 8.956], [2.76, 8.645, 7.975], [5.978, 1.236, 9.492], [4.903, 3.945, 14.132], [8.089, 6.135, 5.338], [7.242, 4.876, 5.984], [5.243, 8.009, 13.356], [4.33, 1.679, 9.521], [4.788, 7.194, 10.897], [6.336, 0.711, 5.082], [1.865, 0.647, 12.043], [3.123, 5.217, 10.375], [6.229, 2.314, 7.121], [5.745, 4.877, 10.1], [3.995, 2.603, 14.209], [0.662, 1.818, 6.595], [0.393, 9.435, 5.988], [3.767, 2.085, 8.056], [6.037, 2.273, 5.524], [2.039, 2.406, 6.019], [8.977, 3.139, 7.793], [6.831, 1.205, 8.122], [2.565, 10.171, 11.015], [0.237, 0.528, 5.689], [6.647, 10.227, 7.501], [4.456, 2.57, 5.383], [3.451, 2.866, 6.638], [8.919, 8.606, 11.452], [1.895, 8.942, 5.546], [1.926, 4.49, 11.144], [9.952, 2.892, 6.51], [6.951, 3.549, 5.012], [3.434, 4.455, 6.92], [9.718, 8.455, 5.395], [8.378, 7.651, 5.93], [4.452, 2.738, 10.726], [1.656, 3.094, 10.349], [3.227, 8.516, 6.401], [9.428, 9.982, 12.074], [0.592, 5.363, 11.085], [0.598, 2.059, 13.772], [3.613, 6.975, 6.074], [5.053, 4.484, 12.592], [8.977, 4.966, 12.646], [6.135, 9.835, 6.003], [8.894, 6.071, 9.947], [0.512, 7.299, 8.839], [9.711, 7.345, 12.056], [0.296, 9.447, 7.601], [5.799, 5.492, 6.378], [5.598, 3.768, 11.265], [1.444, 9.385, 10.118], [0.61, 0.102, 21.04], [4.445, 8.857, 20.56], [8.377, 3.54, 18.361], [9.742, 0.106, 22.512], [0.411, 7.151, 18.886], [8.447, 1.852, 22.14], [0.61, 7.102, 21.038], [8.447, 8.851, 22.142], [6.492, 3.678, 14.547], [10.163, 10.401, 14.723], [3.253, 6.801, 18.056], [8.658, 1.745, 13.252], [4.49, 7.105, 22.518], [-0.383, 5.359, 15.253], [7.302, 0.102, 22.568], [4.681, 5.333, 18.452], [1.722, 1.852, 20.756], [9.446, 5.387, 18.479], [2.877, 6.924, 12.75], [8.265, 1.592, 16.525], [9.743, 7.105, 22.513], [7.302, 3.603, 22.567], [3.195, 8.851, 22.143], [5.859, 7.103, 21.044], [5.818, 1.95, 17.0], [9.695, 5.358, 20.555], [1.738, 0.077, 17.362], [6.97, 1.853, 20.756], [2.834, 8.935, 16.875], [8.296, 9.19, 16.811], [7.291, 3.56, 16.574], [0.61, 3.603, 21.039], [4.315, 8.799, 18.355], [7.302, 7.102, 22.569], [4.491, 0.104, 22.517], [6.971, 5.354, 20.755], [1.477, 3.999, 15.262], [4.349, 1.947, 18.402], [6.973, 8.852, 20.756], [4.491, 3.604, 22.519], [3.194, 5.352, 22.145], [0.385, 0.153, 18.908], [0.363, 8.926, 17.007], [3.195, 1.851, 22.145], [6.876, 0.166, 17.311], [8.407, 7.126, 18.431], [9.696, 8.857, 20.556], [4.444, 5.357, 20.561], [8.307, 0.176, 18.775], [9.742, 3.604, 22.511], [2.05, 3.603, 22.567], [5.613, 7.156, 18.899], [5.996, 5.122, 16.96], [9.474, 1.826, 18.451], [5.568, 3.548, 19.03], [5.86, 0.102, 21.045], [5.621, 0.157, 18.909], [3.166, 0.08, 18.73], [0.483, 5.329, 17.129], [2.05, 0.102, 22.567], [1.585, 7.287, 17.084], [9.695, 1.857, 20.554], [1.724, 8.853, 20.752], [9.023, 3.567, 15.039], [8.446, 5.352, 22.141], [5.858, 3.603, 21.044], [4.444, 1.858, 20.561], [1.6, 3.413, 17.168], [8.508, 5.3, 16.604], [2.049, 7.102, 22.566], [9.475, 8.872, 18.479], [1.722, 5.353, 20.754], [6.223, 0.065, 13.016], [9.368, 7.139, 15.199], [7.065, 7.191, 16.542], [1.447, 6.589, 15.183], [5.659, 9.056, 16.916], [7.425, 8.652, 14.512], [0.091, 0.915, 12.393], [7.331, 8.627, 11.815], [6.998, 3.062, 11.653], [9.664, 1.671, 15.04], [9.208, 8.968, 15.12], [8.025, 3.485, 13.286], [7.57, 0.844, 11.55], [2.823, 1.763, 16.933], [0.298, 1.786, 16.836], [0.404, 3.48, 18.884], [2.214, 2.804, 13.93], [3.247, 3.882, 18.148], [2.218, 4.288, 12.746], [2.665, 5.749, 14.083]]}, "run_times": ["melt and quench of 2 cells with the learned potential PET-MAD, 64 runs (164 atoms): 3,142 to 5,667 s each on 4 vCPUs (AMD EPYC).", "r²SCAN relaxation in VASP, 128 runs (164 atoms): 1,102 to 7,473 s each on 16 vCPUs (AMD EPYC, Intel Xeon).", "HSE06 single point in VASP, 4 runs (164 atoms): 1,458 to 1,995 s each on 16 vCPUs (AMD EPYC, Intel Xeon)."]}